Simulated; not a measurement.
{"material": "amorphous SiO₂/largely crystalline HfO₂ with an oxide layer of 75% Sc and 25% Sm", "family": "dipole layers between amorphous silica and largely crystalline hafnia", "design": {"dopant": "Sm", "codopant": "Sc", "share": 75}, "added_cations_1e14_per_cm2": {"Sc": 5.44, "Sm": 1.81}, "method": "Learned potentials made this structure. NEP89 quenched the two films, and PET-MAD relaxed them, and then, with every mass set to 25 u, melted the middle of the stack at 5000 K, held it at 3200 K for 4.5 ps, cooled it to 1400 K in 9 ps and then to 100 K, and relaxed it. r²SCAN in our DFT code at 500 eV (PAW, Γ point, dipole correction) then relaxed it for up to 12 steps, towards 0.12 eV/Å. Atoms tagged 0 stayed where the potentials put them, and those tagged 2 moved as one body. The undoped stacks' and crystalline oxides' values were calculated beforehand in our DFT code, with the same PAW files. A threshold shift is the vacuum step of a blank, which is the same stack with a layer of HfO₂, less this stack's. The learned potential is poor for open 4f shells, so it melted Y in place of Sm, and only the DFT relaxation tells the two apart. There Sm is trivalent, with its 4f electrons held in the core, so their levels are left out of the gap.", "check_against_measurements": "This method missed its check: for six elements, differences between mean shifts were 0.32 V off, where 0.25 was allowed and predicting no change gives 0.44. That supports a large change's direction, and not its size. The other quantities are unchecked. Measured with Sc alone, in other stacks: −0.05 V for a whole film of its oxide, with fixed charge taken out (Adachi et al., ECS Transactions 11(4), 157, 2007). No measured shift was compared for Sm.", "limits": "There is no silicon channel, gate metal or fixed charge, and the layer was put at the interface by hand. The potentials have no explicit long-range electrostatics. PET-MAD's energies favour large dipoles more than r²SCAN's do, so it probably exaggerates differences between layers. The slab's free faces can set its gap. The melt's height is fixed by an assumed volume for each oxide, which the added thickness mostly repeats.", "note": "This is one small glass. Its step scatters from glass to glass by 0.6 to 1.2 V, depending on the layer, so only the mean of many is a prediction. A state's shares are as our DFT code divides it among the atoms, and another division would give other shares.", "caution": "Some of these results are doubtful; see the notes after them.", "zero_of_the_shifts": "The blank only adds HfO₂ to HfO₂, which should shift nothing, yet its vacuum step lies 0.26 ± 0.05 V from that of the stack with no layer, for an unknown cause. So the zero of these shifts is unsure by about that much, and those from the blank were mostly more negative than the measured ones. This layer's mean shift is negative from the blank and positive from the stack with no layer, so the calculation doesn't show which way it moves a threshold.", "threshold_shift_of_all_cells_V": {"mean": -0.193, "standard_error": 0.064, "cells": 128, "mean_from_the_stack_with_no_layer": 0.072}, "r2SCAN": {"vacuum_step_hafnia_less_silica_eV": -1.813, "slab_gap_eV": 4.031, "highest_filled_state_shares": {"O": 0.94, "Si": 0.03, "Hf": 0.01, "Sc": 0.02, "Sm": 0.0}, "lowest_empty_state_shares": {"O": 0.39, "Si": 0.0, "Hf": 0.57, "Sc": 0.04, "Sm": 0.0}, "threshold_shift_V": -0.131, "largest_force_left_eV_per_angstrom": 0.104, "dopants": {"Sc": {"effective_coordination_number": 5.21, "oxygen_bond_angstrom": 2.109, "share_of_its_oxygens_on_Si": 0.29, "share_of_its_oxygens_on_Hf": 0.75}, "Sm": {"effective_coordination_number": 5.85, "oxygen_bond_angstrom": 2.343, "share_of_its_oxygens_on_Si": 0.64, "share_of_its_oxygens_on_Hf": 0.55}}, "Si_O_Si_bridges": 41, "oxygens_on_one_Si": 14, "O_O_bonds": 0}, "structure_from_the_learned_potentials": {"cell_angstrom": [10.5, 10.5, 29.0], "elements": "O O O O O Si Si O Si Si Si Si O O O O O O Si O O O Si O Si Si O Si Si O O O O O O Si O O O O Si O O O O Si Si Si O O O Si Si Si O O O O O O O Si O O O Si O O Si Si O O Hf Hf O Hf Hf O Hf O O O O O Hf O O O O Hf O O Hf Hf Hf Hf Hf O Hf O O Hf Hf O O O O O O O O Hf O O Hf O Hf O O O O O Hf O O Hf O O O O O Hf O O O O Hf O Hf O O O Hf O O O Sc O Sm O O O O O Sc Sc Sc Sm Sc Sc O O O O", "tags": "11100010101011010011110001001100010111001110101101010011110111000111000021212112221112111112212111112221211122222222222121111112212221112112122211111111111111111111", "positions_angstrom": [[7.313, 0.692, 9.962], [1.168, 7.895, 9.761], [3.457, 0.61, 13.811], [3.056, 2.138, 5.382], [9.836, 2.84, 7.675], [6.588, 8.017, 8.632], [0.216, 9.203, 14.875], [6.633, 6.939, 7.428], [2.736, 8.219, 9.426], [5.746, 5.693, 6.94], [3.793, 3.417, 14.518], [9.728, 3.36, 6.12], [9.334, 9.723, 10.649], [3.971, 2.915, 12.951], [7.892, 8.933, 8.477], [1.182, 3.3, 11.882], [4.562, 0.267, 6.549], [6.863, 2.815, 7.615], [7.834, 6.551, 10.849], [10.266, 1.129, 12.142], [3.73, 7.502, 15.404], [6.634, 7.422, 10.14], [1.737, 2.535, 6.216], [1.404, 1.349, 7.292], [3.181, 6.99, 6.795], [0.262, 6.544, 9.902], [0.522, 5.616, 8.624], [4.098, 9.515, 7.416], [9.432, 10.22, 12.236], [4.66, 9.018, 13.163], [2.936, 9.624, 8.568], [5.341, 8.984, 8.305], [10.031, 4.957, 6.246], [10.37, 9.364, 13.272], [1.696, 6.51, 6.394], [1.005, 1.792, 11.316], [3.65, 8.226, 10.755], [2.308, 7.213, 19.188], [3.284, 7.019, 8.43], [5.412, 4.876, 8.301], [3.779, 1.382, 12.457], [0.573, 1.767, 9.76], [7.283, 5.042, 11.062], [1.871, 3.975, 6.984], [2.488, 1.156, 11.463], [6.883, 3.196, 6.02], [7.682, 4.08, 12.314], [0.375, 4.6, 12.321], [3.531, 8.483, 6.293], [0.6, 5.168, 13.828], [0.426, 2.668, 5.26], [3.95, 7.78, 12.291], [5.512, 3.273, 8.415], [0.095, 1.511, 8.247], [9.151, 6.722, 9.927], [1.688, 9.672, 15.364], [7.278, 4.665, 13.809], [0.668, 5.786, 11.269], [6.562, 4.777, 5.891], [5.159, 0.917, 11.66], [7.227, 2.573, 11.956], [8.493, 10.202, 9.319], [9.449, 0.382, 8.15], [4.343, 6.039, 6.215], [8.344, 2.953, 5.412], [6.364, 1.681, 10.879], [5.614, 2.749, 9.914], [2.47, 2.864, 15.258], [0.892, 5.282, 7.086], [4.426, 1.811, 6.173], [4.299, 2.592, 7.596], [5.72, 2.302, 5.325], [7.363, 1.795, 23.31], [3.912, 2.878, 19.514], [2.11, 0.651, 23.729], [0.408, 8.462, 19.483], [3.862, 1.802, 23.31], [5.626, 9.571, 20.001], [9.507, 0.945, 17.217], [2.107, 5.905, 23.737], [0.359, 3.055, 21.731], [9.11, 8.345, 23.679], [6.946, 8.985, 17.756], [2.198, 1.754, 19.762], [5.791, 5.372, 18.41], [5.614, 0.651, 23.733], [5.697, 4.164, 20.091], [0.349, 9.865, 18.117], [7.372, 0.92, 17.111], [7.524, 2.706, 19.684], [9.174, 1.652, 19.171], [0.357, 5.58, 21.923], [3.857, 7.055, 23.307], [2.078, 6.471, 14.737], [9.11, 9.712, 22.201], [3.718, 9.551, 14.955], [7.208, 8.224, 19.556], [8.902, 5.192, 16.182], [9.126, 5.237, 18.186], [3.796, 9.558, 17.959], [9.107, 5.903, 23.74], [0.359, 1.798, 23.31], [5.611, 9.716, 22.204], [3.954, 1.619, 17.88], [5.609, 5.907, 23.736], [10.448, 6.688, 18.599], [0.883, 1.768, 17.371], [2.09, 4.266, 20.082], [7.362, 0.33, 21.912], [5.609, 3.093, 23.684], [9.11, 3.09, 23.692], [2.109, 9.719, 22.201], [2.106, 8.346, 23.673], [0.359, 8.306, 21.72], [7.36, 7.052, 23.309], [0.359, 0.333, 21.914], [9.109, 4.462, 22.218], [7.369, 3.053, 21.731], [5.606, 8.347, 23.679], [1.705, 5.382, 16.417], [3.86, 8.307, 21.721], [0.352, 4.105, 18.112], [1.942, 5.442, 18.396], [3.864, 4.568, 18.247], [9.446, 9.9, 15.717], [5.525, 0.296, 17.981], [7.645, 6.376, 18.956], [7.364, 8.302, 21.723], [3.859, 5.579, 21.924], [0.208, 7.562, 15.052], [3.863, 0.333, 21.917], [5.61, 4.467, 22.215], [2.111, 3.092, 23.684], [5.806, 1.68, 19.521], [9.074, 4.174, 20.07], [3.48, 5.039, 14.294], [0.358, 7.054, 23.306], [5.375, 10.184, 15.884], [3.826, 8.437, 19.602], [9.108, 0.646, 23.73], [9.024, 9.061, 20.023], [7.362, 5.579, 21.923], [2.107, 4.466, 22.213], [3.861, 3.055, 21.728], [9.298, 4.233, 12.385], [6.24, 5.511, 16.502], [2.185, 0.456, 18.241], [2.557, 7.39, 12.979], [9.004, 6.306, 14.317], [2.105, 9.574, 20.095], [5.281, 3.397, 15.219], [5.248, 6.808, 12.482], [8.163, 7.17, 12.308], [9.305, 2.539, 15.988], [6.704, 8.528, 12.834], [0.773, 3.382, 16.104], [7.264, 3.693, 15.897], [5.376, 6.043, 14.62], [7.311, 9.534, 15.902], [0.457, 2.782, 19.67], [5.267, 7.075, 19.302], [7.915, 10.137, 12.818], [7.366, 3.832, 18.018], [7.144, 7.859, 14.681]]}, "structure_after_r2SCAN": {"cell_angstrom": [10.5, 10.5, 29.0], "elements": "O O O O O Si Si O Si Si Si Si O O O O O O Si O O O Si O Si Si O Si Si O O O O O O Si O O O O Si O O O O Si Si Si O O O Si Si Si O O O O O O O Si O O O Si O O Si Si O O Hf Hf O Hf Hf O Hf O O O O O Hf O O O O Hf O O Hf Hf Hf Hf Hf O Hf O O Hf Hf O O O O O O O O Hf O O Hf O Hf O O O O O Hf O O Hf O O O O O Hf O O O O Hf O Hf O O O Hf O O O Sc O Sm O O O O O Sc Sc Sc Sm Sc Sc O O O O", "tags": "11100010101011010011110001001100010111001110101101010011110111000111000021212112221112111112212111112221211122222222222121111112212221112112122211111111111111111111", "positions_angstrom": [[7.298, 0.649, 9.902], [1.177, 7.881, 9.791], [3.431, 0.362, 13.678], [3.056, 2.138, 5.382], [9.836, 2.84, 7.675], [6.588, 8.017, 8.632], [0.3, 9.128, 14.776], [6.633, 6.939, 7.428], [2.733, 8.223, 9.414], [5.746, 5.693, 6.94], [3.758, 3.285, 14.328], [9.728, 3.36, 6.12], [9.326, 9.704, 10.635], [3.997, 2.684, 12.816], [7.892, 8.933, 8.477], [1.308, 3.211, 11.845], [4.562, 0.267, 6.549], [6.863, 2.815, 7.615], [7.838, 6.462, 10.762], [10.312, 1.061, 12.168], [3.67, 7.338, 15.279], [6.643, 7.391, 10.124], [1.737, 2.535, 6.216], [1.404, 1.349, 7.292], [3.181, 6.99, 6.795], [0.265, 6.532, 9.897], [0.522, 5.616, 8.624], [4.098, 9.515, 7.416], [9.469, 10.156, 12.221], [4.713, 8.82, 13.154], [2.936, 9.624, 8.568], [5.341, 8.984, 8.305], [10.031, 4.957, 6.246], [10.443, 9.234, 13.172], [1.696, 6.51, 6.394], [1.034, 1.709, 11.295], [3.685, 8.276, 10.708], [2.351, 7.087, 18.881], [3.284, 7.019, 8.43], [5.412, 4.876, 8.301], [3.771, 1.157, 12.346], [0.538, 1.747, 9.765], [7.326, 4.935, 10.928], [1.871, 3.975, 6.984], [2.476, 0.982, 11.354], [6.883, 3.196, 6.02], [7.765, 3.928, 12.142], [0.371, 4.455, 12.201], [3.531, 8.483, 6.293], [0.483, 5.01, 13.728], [0.426, 2.668, 5.26], [3.968, 7.681, 12.185], [5.512, 3.273, 8.415], [0.095, 1.511, 8.247], [9.155, 6.719, 9.872], [1.715, 9.672, 15.333], [7.443, 4.52, 13.645], [0.648, 5.718, 11.236], [6.562, 4.777, 5.891], [5.159, 0.716, 11.546], [7.18, 2.449, 11.896], [8.501, 10.192, 9.3], [9.449, 0.382, 8.15], [4.343, 6.039, 6.215], [8.344, 2.953, 5.412], [6.316, 1.589, 10.81], [5.564, 2.695, 9.898], [2.446, 2.726, 15.074], [0.892, 5.282, 7.086], [4.426, 1.811, 6.173], [4.299, 2.592, 7.596], [5.72, 2.302, 5.325], [7.395, 1.635, 23.007], [3.942, 2.747, 19.214], [2.142, 0.491, 23.426], [0.445, 8.334, 19.204], [3.895, 1.642, 23.006], [5.64, 9.454, 19.679], [9.522, 0.816, 17.021], [2.139, 5.745, 23.434], [0.392, 2.895, 21.428], [9.142, 8.185, 23.376], [7.034, 8.904, 17.451], [2.245, 1.594, 19.446], [5.845, 5.252, 18.13], [5.647, 0.491, 23.43], [5.737, 4.029, 19.798], [0.357, 9.748, 17.861], [7.39, 0.884, 16.93], [7.537, 2.545, 19.402], [9.216, 1.505, 18.96], [0.39, 5.42, 21.62], [3.89, 6.895, 23.004], [2.071, 6.316, 14.531], [9.143, 9.552, 21.898], [3.746, 9.393, 14.937], [7.243, 8.114, 19.239], [9.055, 4.941, 16.017], [9.17, 5.102, 18.02], [3.817, 9.407, 17.56], [9.14, 5.743, 23.437], [0.392, 1.638, 23.007], [5.644, 9.556, 21.901], [3.99, 1.488, 17.586], [5.642, 5.747, 23.434], [10.492, 6.56, 18.345], [0.852, 1.67, 17.129], [2.148, 4.104, 19.795], [7.395, 0.17, 21.609], [5.642, 2.933, 23.381], [9.143, 2.93, 23.39], [2.142, 9.559, 21.898], [2.139, 8.186, 23.37], [0.391, 8.146, 21.417], [7.393, 6.892, 23.006], [0.391, 0.173, 21.612], [9.142, 4.302, 21.915], [7.402, 2.893, 21.428], [5.638, 8.187, 23.376], [1.732, 5.208, 16.185], [3.893, 8.147, 21.418], [0.395, 3.974, 17.881], [1.989, 5.3, 18.139], [3.918, 4.453, 17.955], [9.475, 9.786, 15.543], [5.57, 0.186, 17.729], [7.682, 6.254, 18.738], [7.397, 8.142, 21.42], [3.891, 5.419, 21.621], [0.329, 7.498, 14.987], [3.896, 0.173, 21.614], [5.642, 4.307, 21.912], [2.144, 2.932, 23.382], [5.805, 1.55, 19.278], [9.093, 4.018, 19.804], [3.393, 4.876, 13.99], [0.39, 6.894, 23.004], [5.448, 10.172, 15.642], [3.852, 8.321, 19.266], [9.141, 0.486, 23.428], [9.058, 8.937, 19.736], [7.394, 5.419, 21.62], [2.139, 4.306, 21.91], [3.894, 2.895, 21.424], [9.369, 3.903, 12.029], [6.46, 5.437, 16.274], [2.198, 0.333, 17.881], [2.555, 7.296, 12.828], [8.975, 6.347, 14.294], [2.153, 9.443, 19.781], [5.249, 3.422, 15.014], [5.242, 6.679, 12.262], [8.149, 7.059, 12.226], [9.275, 2.373, 15.714], [6.695, 8.451, 12.663], [0.706, 3.319, 15.836], [7.439, 3.534, 15.678], [5.379, 5.828, 14.413], [7.342, 9.536, 15.581], [0.509, 2.604, 19.38], [5.3, 6.976, 18.953], [7.97, 10.041, 12.861], [7.411, 3.693, 17.768], [7.126, 7.817, 14.519]]}, "notes_on_the_results": {"known_limit": "Where our DFT code holds a lanthanide's 4f shell in the core, it uses pslibrary's PAW files with an added f projector. That projector was set by agreement with VASP, so a repeat in VASP isn't wholly independent. "}, "run_times": ["melt and quench of 2 cells with the learned potential PET-MAD, 64 runs (164 atoms): 2,531 to 5,647 s each on 4 vCPUs (AMD EPYC, Intel Xeon).", "r²SCAN relaxation in our DFT code, 128 runs (164 atoms): 131 to 772 s each on 16 vCPUs (AMD EPYC, Intel Xeon).", "HSE06 single point in our DFT code, 4 runs (164 atoms): 539 to 1,003 s each on 16 vCPUs (AMD EPYC, Intel Xeon)."]}